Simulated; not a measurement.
{"formula": "Mn5Pt6Cu", "space_group": "Immm", "property": "orbital make-up of the electronic states", "method": {"name": "r²SCAN, with Löwdin's projections of the states", "program": "our DFT code", "known_error": "In our tests on 61 crystals, our DFT code and VASP agreed within 0.05 eV on a centre and 1 point on a share nine times in ten, but another choice of orbitals often changes a share by 10 to 60% of itself, and typically moves a centre by 0.1 eV, or by 0.3 for an early metal's d and 0.7 for a metal's p."}, "notes": ["Our DFT code projects the states on free atoms' orbitals, made orthogonal by Löwdin's method, and our own script averages over energy, so counts and shares are approximate.", "A shell's centre is the mean energy of the middle 80% of its filled states, over all its element's atoms, and its marks are the means around their 10% and 90% points. Its count includes its share of the bonds, so a formally empty shell has one too.", "Energies are from the Fermi level, and states are counted down to −12 eV. A shell may have gaps between its marks, so its centre is a mean and needn't be a level. Weight in a distant band can pull a mark far out, and the centre too.", "Densities of states are of both spins, and are converged to about 5%, except beside narrow peaks and in dips. Those at the Fermi level are averaged over about 0.1 eV, so beside a steep edge they take in its tail.", "The rest of the states lies in shells that aren't named, such as most elements' outer s, or in no orbital, as between the atoms. Most metals' empty p shells aren't projected on, so their neighbours' counts and shares take in part of that weight.", "These states are calculated without spin–orbit coupling, which would split Pt 5d.", "The remaining notes are on the crystal's structure and ground state.", "r²SCAN can give a metal moments that are too large, or that the real one lacks, and can choose the wrong order.", "r²SCAN's large moments on Mn made several metals' volumes over 5% too large in our tests."], "values": {"filled_shells": {"Mn 3d": {"electrons_per_atom": 5.5, "centre_eV": -3.24, "lower_mark_eV": -5.3, "upper_mark_eV": -1.3}, "Pt 5d": {"electrons_per_atom": 9.1, "centre_eV": -3.5, "lower_mark_eV": -5.6, "upper_mark_eV": -1.2}, "Cu 3d": {"electrons_per_atom": 9.7, "centre_eV": -2.43, "lower_mark_eV": -4.2, "upper_mark_eV": -1.2}}, "states_at_the_fermi_level_per_eV_per_atom": 0.18, "mean_states_per_eV_per_atom_in_ranges_from_the_fermi_level": {"−1.5 to 0 eV": 0.77, "−0.3 to 0 eV": 0.23, "0 to 0.3 eV": 0.16, "0 to 1.5 eV": 0.32}, "shares_at_the_fermi_level_percent": {"Pt 5d": 40, "Mn 3d": 21, "Cu 3d": 4, "the rest": 35}, "states_at_the_fermi_level_per_eV_per_atom_of_its_element": {"Mn 3d": 0.093, "Pt 5d": 0.15, "Cu 3d": 0.083}}, "structure": {"cell": {"a": 3.97, "b": 7.344, "c": 11.921}, "sites": [["Mn", "2a", 0, 0, 0], ["Mn", "4i", 0, 0, 0.3345], ["Mn", "4j", 0.5, 0, 0.1662], ["Pt", "4h", 0, 0.2494, 0.5], ["Pt", "8l", 0, 0.2504, 0.1666], ["Cu", "2d", 0.5, 0, 0.5]], "relaxed_in": "r²SCAN", "starting_structure": "a calculated one from the Alexandria database"}, "ground_state": {"method": "r²SCAN", "program": "our DFT code", "energy_above_hull_meV_per_atom": 0, "magnetic_order": "antiferromagnetic"}, "notes_on_the_results": {"notes": ["Within 1.5 eV of the Fermi level the density of states, per eV and atom and averaged over about 0.1 eV, is highest (1.20) at −0.65 eV. Within 1.5 eV of the Fermi level it is lowest (0.12) at +0.45 eV."]}, "run_times": {"this_property": ["Our DFT code, r²SCAN single point with density of states (24 atoms, 135 k-points, 918-point k-mesh for the density of states, spin-polarised): 3.2 min on 16 vCPUs (Intel Xeon)."]}}